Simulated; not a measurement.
{"formula": "NaInSe2", "space_group": "R-3m", "property": "relaxed structure and ground state", "method": {"name": "revPBE+D3", "program": "dft", "in_general": "The crystal is relaxed with density functional theory in a plane-wave PAW code, using revPBE+D3, with spin. That is revPBE, a GGA functional, with the D3(BJ) correction for dispersion forces. DFT starts from a learned potential's guess (PET-MAD or PET-OMat) where that lies near the starting structure, and from the starting structure too where the guess goes far. A few collinear magnetic orders are tried wherever a moment survives, and the relaxation keeps the starting symmetry unless such an order lowers it. All this is at 0 K, for perfectly ordered crystals, without zero-point energy, spin–orbit coupling or a Hubbard U."}, "values": {"volume_Å3_per_atom": 23.23, "density_g_per_cm3": 5.29, "formation_energy_eV_per_atom": -0.861, "band_gap_eV": 1.12, "least_direct_gap_eV": 1.39, "magnetic_order": "none"}, "structure": {"cell": {"a": 3.963, "c": 20.494}, "sites": [["Na", "3a", 0, 0, 0], ["In", "3b", 0, 0, 0.5], ["Se", "6c", 0, 0, 0.2426]], "relaxed_in": "revPBE+D3", "starting_structure": "a measured one from the Crystallography Open Database", "before_relaxation": {"space_group": "R-3m", "cell": {"a": 3.972, "c": 20.89}, "sites": [["Na", "3a", 0, 0, 0], ["In", "3b", 0, 0, 0.5], ["Se", "6c", 0, 0, 0.24]]}}, "measured": ["Measured at an unlisted temperature: a = 3.972 Å and c = 20.890 Å (Hoppe et al., Zeitschrift für anorganische und allgemeine Chemie 309, 49, 1961; COD 1537426). The relaxed volume is 2.3% smaller. In the measured cell, the relaxed fractional coordinates put every atom within 0.06 Å of its measured place."], "notes_on_the_results": {"notes": ["Relaxed NaInSe₂: space group R-3m, 4 atoms in the primitive cell, 23.23 Å³ per atom, 5.29 g/cm³", "Neighbours: Na has 6 Se at 2.95 Å [NaSe₆ octahedron, angles 84 to 96°]. In has 6 Se at 2.77 Å [InSe₆ octahedron]. Se has 3 In at 2.77 Å and 3 Na at 2.95 Å. The shortest Na–Na distance is 3.96 Å and In–In 3.96 Å.", "Formation energy: −0.861 eV per atom, from bcc Na (space group Im-3m), fcc In (space group Fm-3m, not its usual form) and trigonal Se (space group P3_121).", "Magnetism: no moments survive from a start with parallel spins.", "Band gap (revPBE+D3): 1.12 eV, indirect, from a point near k = (0, 0.11, 1.07) to the zone-boundary point k = (0, 0.5, 1). The least direct gap is 1.39 eV, at the zone-boundary point k = (0, 0.5, 1). Here k is in the reciprocal axes of the conventional cell."]}, "run_times": {"this_calculation": ["revPBE+D3 single point, 2 runs (4 atoms): 3 s (500 k-points) and 4 s (108 k-points, spin-polarised) on 4 vCPUs (Intel Xeon).", "revPBE+D3 relaxation (4 atoms, 108 k-points, 6 steps): 6 s on 4 vCPUs (Intel Xeon).", "revPBE+D3 single point with band energies, 3 runs (4 atoms, 108 k-points): from 3 s (bands at 55 k-points) to 5 s (bands at 81 k-points) on 4 vCPUs (Intel Xeon), summing to 11 s.", "s-dftd3, D3 dispersion energies at several volumes (4 atoms): 1 s on 4 vCPUs (AMD EPYC).", "Together these used 1.7 vCPU-minutes."]}}